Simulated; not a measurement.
{"formula": "NiS2", "space_group": "Pa-3", "property": "relaxed structure and ground state", "method": {"name": "r²SCAN+D4", "program": "dft", "in_general": "The crystal is relaxed with density functional theory in a plane-wave PAW code, using r²SCAN+D4, with spin. That is r²SCAN, a meta-GGA functional, with the D4 correction for dispersion forces. DFT starts from a learned potential's guess (PET-MAD or PET-OMat) where that lies near the starting structure, and from the starting structure too where the guess goes far. A few collinear magnetic orders are tried wherever a moment survives, and the relaxation keeps the starting symmetry unless such an order lowers it. All this is at 0 K, for perfectly ordered crystals, without zero-point energy, spin–orbit coupling or a Hubbard U. D4 adds an attraction between pairs of atoms, whose strength goes by their elements, their numbers of neighbours and their estimated charges, and a term for triples. For many elements the pairs' strength can change abruptly with the number of neighbours, which put steps of up to 40 meV per atom in the energies of their measured crystals as we scaled the cells. Such steps turned up with Be, Na, Mg, K, Ca, Cr, Mn, Fe, Co, Ni, Rb, Sr, Tc, Ru, Pd, In, Sn, Cs, Ba, Eu, Re, Os, Tl and Pb, though seldom with some of them. Smaller ones, of up to about 7 meV per atom, also turned up with some of the other elements, most often Mo and W."}, "notes": ["The dispersion term of r²SCAN+D4 can change abruptly with an atom's number of neighbours. As we scaled measured crystals' cells, this put steps of up to 12 meV per atom in the energies of some with Ni. We didn't check this crystal or its elements' references for such a step. One could make its cell and energy wrong."], "values": {"volume_Å3_per_atom": 15.17, "density_g_per_cm3": 4.48, "formation_energy_eV_per_atom": -0.462, "band_gap_eV": 0.52, "least_direct_gap_eV": 0.79, "magnetic_order": "antiferromagnetic", "net_spin_moment_μB_per_formula_unit": 0.0, "largest_atomic_spin_moment_μB": 1.29}, "structure": {"cell": {"a": 5.667}, "sites": [["Ni", "4a", 0, 0, 0], ["S", "8c", 0.395, 0.395, 0.395]], "relaxed_in": "r²SCAN+D4", "starting_structure": "a measured one from the Crystallography Open Database", "before_relaxation": {"space_group": "Pa-3", "cell": {"a": 5.686}, "sites": [["Ni", "4a", 0, 0, 0], ["S", "8c", 0.3948, 0.3948, 0.3948]]}}, "measured": ["Measured at 295 K: a = 5.686 Å (Zeitschrift für Kristallographie 186, 213, 1989; COD 9008392). The relaxed volume is 1.0% smaller. In the measured cell, the relaxed fractional coordinates put every atom within 0.01 Å of its measured place."], "notes_on_the_results": {"notes": ["Relaxed NiS₂: space group Pa-3, 12 atoms in the primitive cell, 15.17 Å³ per atom, 4.48 g/cm³", "Neighbours: Ni has 6 S at 2.39 Å [NiS₆ octahedron, angles 86 to 94°]. S has 1 S at 2.06 Å and 3 Ni at 2.39 Å.", "Formation energy: −0.462 eV per atom, from ferromagnetic fcc Ni (space group Fm-3m) and orthorhombic S₈ (space group Fddd).", "Magnetism: antiferromagnetic, with no net moment. Spins are opposed in half of the Ni–Ni pairs at 4.01 Å and in all at 5.67 Å. The moments within atomic spheres, whose radii are about 0.4 of each atom's shortest bond and so grow with it, are Ni ±1.29; S ±0.15 and ±0.05 μB.", "This is the lowest state found from eight collinear starts. On the structure relaxed from parallel spins, rougher runs with fewer k-points give the states these energies in meV per Ni, by the share of Ni–Ni pairs that are opposed: this order (half at 4.01 Å and all at 5.67 Å), −90; 2/3 at 4.01 Å and 1/3 at 5.67 Å, −89; half at 4.01 Å and 2/3 at 5.67 Å, −83; 2/3 at 4.01 Å and none at 5.67 Å, −78; parallel, 0. With each relaxed and with the full k-points, this state lies 91 meV per Ni below parallel spins. The list leaves out further states, from −56 up. In the list, the states at −78 and 0 are metals.", "Band gap (r²SCAN+D4): 0.52 eV, indirect. The least direct gap is 0.79 eV. That is in the zone of the magnetic cell, which is twice as large as the crystal's primitive cell and folds its bands."]}, "run_times": {"this_calculation": ["r²SCAN+D4 single point, 5 runs (12 atoms): from 23 s (250 k-points, light settings) to 1.9 min (432 k-points, spin-polarised) on 4 vCPUs (Intel Xeon), summing to 6.3 min.", "r²SCAN+D4 single point, 10 runs (spin-polarised): from 17 s (12 atoms, 250 k-points, light settings) to 1.8 min (24 atoms, 128 k-points, light settings) on 16 vCPUs (Intel Xeon), summing to 8.1 min.", "r²SCAN+D4 relaxation, 3 runs (spin-polarised): from 25 s (12 atoms, 250 k-points, 5 steps) to 60 s (12 atoms, 250 k-points, 6 steps) on 16 vCPUs, summing to 2.0 min.", "r²SCAN+D4 single point with band energies, 3 runs (24 atoms, 6×6×6 k-mesh, spin-polarised): from 55 s (bands at 15 k-points) to 2.2 min (bands at 51 k-points) on 16 vCPUs (Intel Xeon), summing to 5.3 min.", "Together these used 4.5 vCPU-hours."]}}